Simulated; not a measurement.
{"formula": "C24H16N2", "space_group": "Cm", "property": "band gap", "method": {"name": "HSE06, without phonons or spin–orbit coupling, but for the values that name the coupling", "program": "dft", "known_error": ""}, "notes": ["HSE06's band edges were sought on its k-mesh, at points where the ground state's bands lie at or near their edges, and where its own levels pointed to a narrower gap. So a place that symmetry doesn't fix is usually taken from those bands, and is only rough.", "Coordinates of k are in the reciprocal axes of the conventional cell."], "values": {"band_gap_eV": 3.71, "gap_type": "indirect, but nearly direct", "valence_top_at": "near k = (0.09, 0, 0.25)", "conduction_bottom_at": "zone-boundary point k = (0, 0, 0.5)", "least_direct_gap_eV": 3.73, "least_direct_gap_at": "zone-boundary point k = (0, 0, 0.5)", "band_gap_with_spin_orbit_eV": 3.71}, "structure": {"cell": {"a": 8.63, "b": 24.317, "c": 3.8, "beta": 103.31}, "sites": [["C", "2a", 0, 0, 0], ["C", "2a", 0.2946, 0, 0.8251], ["C", "4b", 0.0171, 0.3322, 0.874], ["C", "4b", 0.0636, 0.4201, 0.1904], ["C", "4b", 0.0732, 0.0495, 0.9565], ["C", "4b", 0.1794, 0.3192, 0.0114], ["C", "4b", 0.2206, 0.4063, 0.3192], ["C", "4b", 0.2218, 0.0501, 0.8691], ["C", "4b", 0.2525, 0.1893, 0.5461], ["C", "4b", 0.2798, 0.3557, 0.2271], ["C", "4b", 0.2935, 0.1037, 0.8116], ["C", "4b", 0.4089, 0.2045, 0.659], ["C", "4b", 0.458, 0.1157, 0.9578], ["H", "2a", 0.4062, 0, 0.7404], ["H", "2a", 0.8856, 0, 0.0729], ["H", "4b", 0.0183, 0.4581, 0.2739], ["H", "4b", 0.0182, 0.0883, 0.9957], ["H", "4b", 0.1663, 0.217, 0.3825], ["H", "4b", 0.2232, 0.2798, 0.941], ["H", "4b", 0.2996, 0.4341, 0.4993], ["H", "4b", 0.4048, 0.3462, 0.3336], ["H", "4b", 0.449, 0.2444, 0.588], ["N", "4b", 0.1947, 0.1401, 0.6195]], "relaxed_in": "r²SCAN+rVV10", "starting_structure": "a measured one from the Crystallography Open Database"}, "ground_state": {"method": "r²SCAN+rVV10", "program": "dft", "energy_above_hull_meV_per_atom": 182, "band_gap_eV": 3.04, "magnetic_order": "none"}, "notes_on_the_results": {"notes": ["Spin–orbit coupling doesn't change the gap in r²SCAN on this structure, and so is taken not to change HSE06's."]}, "run_times": {"this_property": ["HSE06 single point with band energies (42 atoms, 15 k-points, bands at 8 k-points): 27 s on 16 vCPUs (Intel Xeon).", "r²SCAN single point, 2 runs (42 atoms): 10 s (36 k-points) and 10 s (112 k-points) on 16 vCPUs.", "r²SCAN single point with band energies, 2 runs (42 atoms, 36 k-points): 21 s (bands at 53 k-points) and 33 s (bands at 94 k-points) on 16 vCPUs (Intel Xeon).", "r²SCAN+SOC single point with band energies (42 atoms, 36 k-points, with a search for the band edges over many further k-points): 2.9 min on 16 vCPUs (Intel Xeon).", "Together these used 74 vCPU-minutes.", "Of these, the runs added for a study of the band edges with spin–orbit coupling (methods run: r²SCAN, r²SCAN+SOC) used 66 vCPU-minutes.", "A calculation may also rest on runs that weren't added for it."]}}